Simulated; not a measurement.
{"formula": "MnAuAl", "space_group": "P4/mmm", "property": "relaxed structure and formation energy", "method": {"name": "r²SCAN", "program": "our DFT code", "known_error": "On magnetic metals in our tests, it missed measured formation enthalpies by 0.08 eV per atom and volumes by 2% on average. Its competing phases and elements may have used any of our builds. Put on one zero, their energies agreed within 0.13 meV per atom in nine of ten, but about one magnetic run in fifty ended in another state."}, "notes": ["A learned potential took the relaxation's first steps, and DFT finished it. No distortion of lower symmetry was looked for, except any that an order of spins or orbitals brings, so the crystal may be unstable against one.", "The values with spin–orbit coupling rest on a further run, with no atom moved and the spins started along c. All the others leave it out. In our tests on six compounds, our DFT code and VASP differed by 0.01 eV per atom on average in the coupling's effect on the formation energy.", "The hull is built from a list of measured and predicted phases of these elements, in the same method. Most of those were relaxed by a learned potential and then loosely by DFT, which in a few left the potential's cell as it was.", "In our tests the cohesive energies of 22 transition metals missed by 0.4 eV per atom on average, and a compound carries its elements' errors in proportion.", "The states at the Fermi level are averaged over about 0.1 eV.", "A label such as Mn1 counts that element's sites, in the structure's order.", "The formation energy is relative to antiferromagnetic δ-Mn (lower in r²SCAN than its usual form), fcc Au and fcc Al.", "Our list of phases has no other structure of this formula, so none was compared.", "r²SCAN can give a metal moments that are too large, or that the real one lacks, and can choose the wrong order.", "r²SCAN's large moments on Mn made several metals' volumes over 5% too large in our tests."], "caution": "Some of these results are doubtful; see the notes after them.", "structure": {"cell": {"a": 2.98, "c": 10.411}, "sites": [["Mn", "1a", 0, 0, 0], ["Mn", "1d", 0.5, 0.5, 0.5], ["Au", "2g", 0, 0, 0.3184], ["Al", "2h", 0.5, 0.5, 0.1533]], "relaxed_in": "r²SCAN", "before_relaxation": {"source": "a calculated one from the Open Quantum Materials Database", "space_group": "P4/mmm", "cell": {"a": 3.011, "c": 9.945}, "sites": [["Mn", "1a", 0, 0, 0], ["Mn", "1d", 0.5, 0.5, 0.5], ["Au", "2g", 0, 0, 0.3123], ["Al", "2h", 0.5, 0.5, 0.138]]}}, "values": {"formation_energy_eV_per_atom": -0.315, "energy_above_hull_meV_per_atom": 99, "cohesive_energy_eV_per_atom": 3.73, "band_gap_eV": 0.0, "states_at_fermi_level_per_eV_per_atom": 0.34, "unenhanced_sommerfeld_coefficient_mJ_per_K2_per_mol_of_atoms": 0.79, "density_g_per_cm3": 10.02, "volume_Å3_per_atom": 15.4, "magnetic_order": "ferromagnetic", "kind_of_order_is_decided_in_this_method": false, "net_moment_μB_per_formula_unit": 3.67, "formation_energy_with_spin_orbit_eV_per_atom": -0.329, "band_gap_with_spin_orbit_eV": 0.0, "states_at_fermi_level_with_spin_orbit_per_eV_per_atom": 0.32, "dimensions_of_bonding": 3, "is_polar": false, "nearest_neighbours_Å": {"Mn–Al": 2.64, "Au–Al": 2.72, "Mn–Au": 2.83}, "neighbours": {"Mn1": "8 Al at 2.64 Å and 4 Mn at 2.98 Å", "Mn2": "8 Au at 2.83 Å and 4 Mn at 2.98 Å [cuboctahedron]", "Au": "4 Al at 2.72 Å, 4 Mn at 2.83 Å and 4 Au at 2.98 Å", "Al": "4 Mn at 2.64 Å, 4 Au at 2.72 Å and 4 Al at 2.98 Å"}, "lowest_mixture_of_other_formulas": [{"formula": "AuAl2", "space_group": "Fm-3m", "share_of_atoms": 0.5, "formation_energy_eV_per_atom": -0.483, "structure_is_from": "the Materials Project"}, {"formula": "Mn2Au", "space_group": "I4/mmm", "share_of_atoms": 0.5, "formation_energy_eV_per_atom": -0.344, "structure_is_from": "the Materials Project"}], "energy_above_that_mixture_meV_per_atom": 99}, "notes_on_the_results": {"notes": ["The magnetic order is undecided, since the lowest states are too close to rank with confidence."]}, "run_times": {"relaxation_and_ground_state": ["The learned potential PET-OMat, first guess at the structure, which DFT may not use (6 atoms): 7 s on 4 vCPUs (Intel Xeon).", "Our DFT code, r²SCAN single point, 11 runs (spin-polarised): from 5 s (6 atoms, 392 k-points, light settings) to 35 s (12 atoms, 216 k-points, light settings) on 4 vCPUs, summing to 2.8 min.", "Our DFT code, r²SCAN single point, 4 runs (spin-polarised): from 12 s (24 atoms, 98 k-points, light settings) to 28 s (12 atoms, 576 k-points) on 16 vCPUs (Intel Xeon), summing to 81 s.", "Our DFT code, r²SCAN relaxation, 6 runs (spin-polarised): from 7 s (6 atoms, 392 k-points, 5 steps) to 53 s (12 atoms, 210 k-points, 6 steps) on 16 vCPUs (Intel Xeon), summing to 2.0 min.", "Our DFT code, r²SCAN single point with band energies (6 atoms, 1,152 k-points, bands at 241 k-points, spin-polarised): 12 s on 16 vCPUs (Intel Xeon).", "Our DFT code, r²SCAN single point with density of states (6 atoms, 200 k-points, 1,600-point k-mesh for the density of states, spin-polarised): 25 s on 4 vCPUs (Intel Xeon).", "Our DFT code, r²SCAN+SOC single point with density of states (6 atoms, 200 k-points, 1,600-point k-mesh for the density of states): 15 s on 16 vCPUs (Intel Xeon).", "Together these used 75 vCPU-minutes."]}}